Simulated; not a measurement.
{"formula": "Cs4MnF6", "space_group": "R-3c", "property": "refractive index and optical absorption", "method": {"name": "r²SCAN+U by independent particles, moved to HSE06's gap, without excitons, local fields, phonons or spin–orbit coupling", "program": "dft", "known_error": "We have no test on magnets, and in our tests on 54 other crystals with direct gaps over 1.2 eV, it missed the refractive index measured below the gap by 3% on average."}, "notes": ["In a magnet one shift for all transitions is crude, and those within an ion's own shell, which colour many such crystals, are missing.", "The onsets share the error of HSE06's gap. We have no test on such salts of divalent manganese, and in our tests on ten ionic halides without moments, to which it gave 4 to 6 eV, HSE06 was 1.1 to 2.6 eV narrower than the measured band gap.", "The remaining notes are on the crystal's structure and ground state.", "In our tests on five chlorides and bromides, the gap in r²SCAN with a U was up to 1.5 eV too narrow. We have tested no fluoride, whose gap may be several eV too narrow.", "r²SCAN+U can choose the wrong magnetic order, or give one to a crystal that really has none."], "caution": "The crystal's structure or ground state is in some doubt; see the notes after the results.", "structure": {"cell": {"a": 11.081, "c": 14.167}, "sites": [["Cs", "6a", 0, 0, 0.25], ["Cs", "18e", 0.3639, 0, 0.25], ["Mn", "6b", 0, 0, 0], ["F", "36f", 0.0171, 0.1665, 0.4121]], "relaxed_in": "r²SCAN+U (U = 1.7 eV on Mn)", "starting_structure": "a calculated one from the Alexandria database"}, "values": {"refractive_index_at_long_wavelengths": 1.53, "electronic_permittivity": 2.35, "refractive_index_at_589_nm": 1.54, "birefringence_at_long_wavelengths": 0.0, "birefringence_at_589_nm": 0.0, "abbe_number": 71, "onset_of_direct_absorption_at_1_per_μm_eV": 5.41, "onset_above_band_gap_eV": 0.87, "onset_of_direct_absorption_at_10_per_μm_eV": 8.74, "direct_absorption_at_589_nm_per_μm": 0, "efficiency_of_an_ideal_solar_cell_0.5_μm_thick_by_direct_absorption_percent": 0.0}, "ground_state": {"method": "r²SCAN+U", "program": "dft", "energy_above_hull_meV_per_atom": 18, "magnetic_order": "ferromagnetic", "kind_of_order_is_decided_in_this_method": false}, "notes_on_the_results": {"notes": ["Every transition is moved up by 0.92 eV, which makes the least direct gap 4.54 eV, as in HSE06. That is also its band gap.", "The transition across r²SCAN+U's least direct gap, at Γ, is forbidden or nearly so: its Kane energy 2|p|²/m is under 0.01 eV. The first transition at that point whose mean Kane energy is 1 eV or more lies 2.53 eV higher.", "Direct absorption that is under 1 per μm, but can still matter in a thick piece, begins at the least direct gap of 4.54 eV.", "Some polarisation reaches 1 per μm at 5.35 eV, and at 5.45 eV all of them do, a spread of 0.10 eV. By axis, it is first reached at 5.35 eV across c and 5.45 eV along c.", "Up to 12 eV, the mean ε₂, smoothed by 0.1 eV, has a peak of 2.1 at 10.8 eV.", "The remaining notes are on the crystal's structure and ground state.", "The magnetic order is undecided, since the lowest states are too close to rank with confidence.", "The gap depends on the order: in r²SCAN+U and on the same k-points, another state, with opposed spins and no net moment, has a gap that is 0.06 eV wider."]}, "run_times": {"this_property": ["HSE06 single point with band energies (22 atoms, 3×3×3 k-mesh, bands at 3 k-points, spin-polarised): 2.3 min on 16 vCPUs (Intel Xeon).", "r²SCAN+U single point with independent-particle optics (22 atoms, 108 k-points, 202 bands, k·p interpolation between the k-points, spin-polarised): 44 s on 16 vCPUs (AMD EPYC).", "r²SCAN+U single point with independent-particle optics (22 atoms, 108 k-points, 1 k-point for the optics, 58 empty bands, spin-polarised): 27 s on 16 vCPUs (AMD EPYC).", "Together these used 55 vCPU-minutes."]}}